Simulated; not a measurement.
{"subject": "Diffusion of one Mg adatom on Al(110)", "series": ["Adatoms on Al(110), in which the adatom changes", "Mg adatoms on metals' fcc (110) faces, in which the substrate's metal changes"], "substrate": "The cell has Al₈₄ and one adatom, in 11.28 × 11.97 Å at 90°, and is 24.0 Å high. It was cut from the fcc crystal (a = 3.990 Å in r²SCAN+rVV10), with close-packed rows along x, and its lowest 36 atoms are held. The clean slab was relaxed in each semilocal method, also from one random shake, which found nothing lower by over 0.02 eV. No other reconstruction was tried, whatever the real face does.", "method": {"r²SCAN+rVV10": "Plane-wave PAW in the DFT code, with a cutoff of 450 eV (the middle of a smooth one), 3 × 3 k-points centred on Γ, Gaussian smearing of 0.15 eV extrapolated to zero, and a dipole correction. Sites and saddles were run without spin, unless a test of each found a lower magnetic state. Each site and saddle is converged to 0.03 eV/Å on DFT's own forces, and each saddle's DFT curvature along its path is negative or nearly zero, unless a doubt says otherwise. Forces had an SCF tolerance of 1e-6 eV an atom, which is looser than the default. Each energy had the default, and the program's search for lower electronic states.", "PBEsol": "Converged in the same way at its own lattice constant (+0.6%), with a cutoff of 420 eV. Its points began at r²SCAN+rVV10's, and it had no search of its own for other sites or paths.", "RPBE": "Converged in the same way at its own lattice constant (+1.9%), with a cutoff of 420 eV. Its points began at r²SCAN+rVV10's, and it had no search of its own for other sites or paths.", "search": "The learned potential PET-MAD-S v1.6.0, corrected to this case's 24 r²SCAN+rVV10 points, proposed the structures. From 7 unlike places it found 1 site and traced 2 paths between sites, and 2 exchanges with one surface atom, of which DFT followed the lowest if it came within about 0.6 eV of the hops. Every energy here is DFT's, but which sites a saddle joins, and the stability of each point in other directions, rest on that corrected potential.", "left_out": "The energies have no zero-point or thermal part, and no spin–orbit coupling. The cell is neutral, and the surface has no defects but those named."}, "known_errors": ["Against 87 measured barriers on flat faces, mostly of metals, r²SCAN+rVV10's median error is 26% (0.08 eV), more often too high than too low, which misses our mark of 20%. Between cases that share an adatom or a substrate and differ by over 0.1 eV, it has the right order in 169 of 186 pairs, with a mean error of 47% of the mean difference. The measurements have errors too, and those of different laboratories sometimes differ severalfold. On the 67 that all three have, the median errors are 25% in r²SCAN+rVV10, 26% in PBEsol and 19% in RPBE.", "Against 26 measured adsorption energies of metal atoms, nearly all on metals, r²SCAN+rVV10's median error is 26% (0.53 eV; always guessing the measured median gives 15%), and it binds too strongly in 21. That misses our mark of 10%.", "A harder search from other starts, begun on another potential, was made for 24 random cases of this sort. It changed none of 31 barriers by over 0.03 eV, and 2 more had a value in only one of the searches. Rearranged structures are only met by chance, and it met one over 0.1 eV below the usual search's lowest in 1 of those cases. In one its lowest site was 1.6 eV (20%) higher.", "In 15 random cases on flat metals, two more layers with a finer k-mesh and more vacuum changed barriers by a mean of 0.01 eV (2% of their mean size) and at most 0.03 eV, and adsorption energies by a mean of 0.04 eV (1% or less of their mean size) and at most 0.14 eV. In 1 case the larger cell gave no barrier. In one more the two cells' lowest sites were unlike structures, 2.8 eV apart.", "In 11 random cases on flat metals, a wider cell changed barriers by a mean of 0.01 eV (3% of their mean size) and at most 0.07 eV, and adsorption energies by a mean of 0.04 eV (1% of their mean size) and at most 0.11 eV. In one more the two cells' lowest sites were unlike structures, 1.1 eV apart."], "meanings": "An adsorption energy is from the clean slab and the free atom, and is negative where the atom binds. A barrier for hopping is the highest saddle on the lowest route that was found from the adatom's lowest site to a copy of it, less that site's energy. A structure counts as rearranged, and not as a site, if an atom of the slab has left its place, or if the adatom lies over 2 Å below where it would touch the slab from above (by covalent radii). In an exchange the adatom takes a surface atom's place, and that atom becomes the adatom. Its barrier also counts from the lowest site.", "energies_eV": {"barrier for hopping, in the easiest direction": {"r²SCAN+rVV10": 0.339, "PBEsol": 0.298, "RPBE": 0.3}, "barrier for hopping, in any other direction": {"r²SCAN+rVV10": 0.754, "PBEsol": 0.717, "RPBE": 0.613}, "barrier for exchange with a surface atom": {"r²SCAN+rVV10": 0.344, "PBEsol": 0.276, "RPBE": 0.26}, "adsorption energy": {"r²SCAN+rVV10": -1.81, "PBEsol": -1.733, "RPBE": -1.332}}, "agreement_between_methods": ["The barrier for hopping spans 0.041 eV among these 3 methods, or 13% of their mean size.", "The adsorption energy spans 0.478 eV among these 3 methods, or 29% of their mean size.", "Of the easiest hop and exchange, exchange is lower in PBEsol and RPBE, while the two lie within 0.02 eV in r²SCAN+rVV10.", "They agree on the sign of each energy that more than one of them gives."], "rates_per_second": {"about": "At 25, 100, 250 and 400 °C, for crossing one copy of that saddle from the site that its barrier counts from, by transition-state theory with no tunnelling or recrossing. Every method takes r²SCAN+rVV10's prefactors, which treat the adatom alone, on a held slab, as a quantum harmonic oscillator. The prefactors haven't been checked against measurements, and an error of 0.1 eV in a barrier changes a rate 49-fold at 25 °C and 5.6-fold at 400 °C.", "hopping, in the easiest direction": {"prefactor": "3.8e12, 3.8e12, 3.8e12, 3.8e12 (from vibrations of 3.9, 5.5 and 5.6 THz at the site, and 5.0 and 6.5 THz across the saddle)", "r²SCAN+rVV10": "7.0e6, 1.0e8, 2.0e9, 1.1e10", "PBEsol": "3.5e7, 3.6e8, 5.1e9, 2.2e10", "RPBE": "3.2e7, 3.3e8, 4.8e9, 2.1e10", "fastest_over_slowest": "4.9, 3.6, 2.5, 2"}, "hopping, in any other direction": {"prefactor": "5.3e12, 5.3e12, 5.2e12, 5.2e12 (from vibrations of 3.9, 5.5 and 5.6 THz at the site, and 4.3 and 5.5 THz across the saddle)", "r²SCAN+rVV10": "9.6e-1, 3.5e2, 2.8e5, 1.2e7", "PBEsol": "4.1e0, 1.1e3, 6.5e5, 2.2e7", "RPBE": "2.3e2, 2.8e4, 6.5e6, 1.3e8", "fastest_over_slowest": "2.4e2, 80, 23, 11"}, "exchange with a surface atom": {"prefactor": "3.8e12, 3.8e12, 3.8e12, 3.8e12 (assumed to be that for hopping in the easiest direction, so these rates may be tenfold off or more)", "r²SCAN+rVV10": "5.8e6, 8.5e7, 1.8e9, 1.0e10", "PBEsol": "8.2e7, 7.1e8, 8.2e9, 3.2e10", "RPBE": "1.5e8, 1.2e9, 1.2e10, 4.2e10", "fastest_over_slowest": "26, 14, 6.4, 4.3"}}, "routes_in_r²SCAN+rVV10": {"barrier for hopping, in the easiest direction": "The route runs along the close-packed rows. On the corrected potential the route has 1 move, of 2.8 Å, and advances by (-2.8, 0.0) Å.", "barrier for hopping, in any other direction": "The route runs across the close-packed rows. On the corrected potential the route has 1 move, of 4.0 Å, and advances by (0.0, -4.0) Å.", "barrier for exchange with a surface atom": "On the corrected potential the Al atom that is pushed out ends 5.1 Å from where the adatom was, across the close-packed rows."}, "sites_and_saddles_in_r²SCAN+rVV10": {"lowest site": {"place": "a hollow of the trough", "nearest_neighbours_A": "4 Al at 2.87, 1 Al at 2.98", "height_over_the_clean_slab's_outermost_atom_A": 1.65, "most_displaced_atom_of_the_slab": "Al, by 0.13 Å", "adatom's_Hirshfeld_moment_muB": 0.0, "change_in_the_work_function_eV": -0.08, "atoms_around_the_adatom_A": "Mg 0.00 0.00 0.00; Al 1.44 -1.95 -1.53; Al 1.44 1.95 -1.53; Al -1.44 -1.95 -1.53; Al -1.44 1.95 -1.53; Al 0.00 0.00 -2.98; Al 2.83 0.00 -2.96; Al -2.83 0.00 -2.96"}, "saddle of the hop in the easiest direction": {"energy_over_the_lowest_site_eV": 0.339, "place": "a long bridge, in the trough", "nearest_neighbours_A": "2 Al at 2.70", "height_over_the_clean_slab's_outermost_atom_A": 1.73, "most_displaced_atom_of_the_slab": "Al, by 0.19 Å", "adatom's_Bader_charge_e": 1.01, "adatom's_Hirshfeld_moment_muB": 0.0, "change_in_the_work_function_eV": -0.14, "adatom's_rough_share_of_the_motion_along_the_path": 0.92, "atoms_around_the_adatom_A": "Mg 0.00 0.00 0.00; Al 0.00 2.15 -1.63; Al 0.00 -2.15 -1.63; Al 1.39 0.00 -2.96; Al -1.39 0.00 -2.95; Al 2.83 1.99 -1.70; Al 2.83 -1.99 -1.70; Al -2.83 -1.99 -1.70; Al -2.83 1.99 -1.70"}, "saddle of the hop in another direction": {"energy_over_the_lowest_site_eV": 0.754, "place": "a short bridge, on a row", "nearest_neighbours_A": "2 Al at 2.76", "height_over_the_clean_slab's_outermost_atom_A": 2.41, "most_displaced_atom_of_the_slab": "Al, by 0.21 Å", "adatom's_Bader_charge_e": 0.75, "adatom's_Hirshfeld_moment_muB": 0.0, "change_in_the_work_function_eV": -0.22, "adatom's_rough_share_of_the_motion_along_the_path": 0.98, "atoms_around_the_adatom_A": "Mg 0.00 0.00 0.00; Al 1.57 0.00 -2.27; Al -1.58 0.00 -2.27; Al 0.00 1.90 -3.59; Al 0.00 -1.90 -3.59; Al 1.41 3.95 -2.37; Al -1.41 3.95 -2.37; Al 1.41 -3.95 -2.37; Al -1.41 -3.95 -2.37"}, "saddle of the exchange": {"energy_over_the_lowest_site_eV": 0.344, "nearest_neighbours_A": "1 Al at 2.79, 1 Al at 2.80, 1 Al at 2.87, 1 Al at 2.95, 1 Al at 3.25", "height_over_the_clean_slab's_outermost_atom_A": 1.33, "most_displaced_atom_of_the_slab": "Al, by 1.26 Å, with its neighbours 1 Al at 2.69, 1 Al at 2.74, 1 Mg at 2.79, 1 Al at 2.85, 1 Al at 2.88 Å", "adatom's_Bader_charge_e": 1.23, "adatom's_Hirshfeld_moment_muB": 0.0, "change_in_the_work_function_eV": -0.08, "adatom's_rough_share_of_the_motion_along_the_path": 0.45, "atoms_around_the_adatom_A": "Mg 0.00 0.00 0.00; Al -0.78 -2.61 -0.63; Al -0.66 2.43 -1.22; Al 0.80 0.42 -2.72; Al 2.15 -1.55 -1.29; Al -2.00 0.37 -2.53; Al 2.19 2.35 -1.29; Al -3.41 -1.65 -1.31"}, "end of the exchange": {"nearest_neighbours_A": "1 Al at 2.85, 1 Al at 2.88, 1 Al at 2.95, 1 Al at 2.96, 1 Al at 2.98, 2 Al at 2.99, 1 Al at 3.15", "height_over_the_clean_slab's_outermost_atom_A": 0.43, "most_displaced_atom_of_the_slab": "Al, by 3.06 Å, with its neighbours 1 Al at 2.61, 1 Al at 2.71, 1 Al at 2.75, 1 Al at 2.79, 1 Mg at 2.85 Å", "place": "in the place of the atom that it pushed out", "adatom's_Hirshfeld_moment_muB": 0.0, "change_in_the_work_function_eV": 0.09, "atoms_around_the_adatom_A": "Mg 0.00 0.00 0.00; Al 1.69 -2.05 1.02; Al -2.85 0.08 -0.44; Al -1.39 -1.88 -1.80; Al 2.94 0.00 -0.33; Al 1.49 2.02 -1.61; Al -1.35 2.07 -1.69; Al 1.49 -1.91 -1.76; Al 0.08 0.09 -3.14; Al 0.02 -3.73 -0.29; Al 0.07 4.07 -0.42"}}, "clean_surface": {"work_function_eV": {"r²SCAN+rVV10": 4.03, "PBEsol": 4.01, "RPBE": 3.91}}, "free_atom": {"moment_muB": {"r²SCAN+rVV10": 0.0, "PBEsol": 0.0, "RPBE": 0.0}}, "run_times": ["r²SCAN+rVV10 relaxation of a bulk metal in the DFT code (1 atoms): 7 s on 8 vCPUs (AMD EPYC).", "r²SCAN+rVV10 relaxation of a clean slab (84 atoms): 137 s on 16 vCPUs (AMD EPYC).", "search for sites and paths on the learned potential PET-MAD-S v1.6.0 (85 atoms): 184 s on 8 vCPUs (AMD EPYC).", "r²SCAN+rVV10 single points that steer the search in the DFT code, 4 runs (85 atoms): 8 to 16 s each on one H100.", "search for sites and paths on the learned potential PET-MAD-S v1.6.0, corrected to the DFT points so far, 3 runs (85 atoms): 122 to 270 s each on 8 vCPUs (Intel Xeon).", "r²SCAN+rVV10 points that settle a minimum, and its search for lower states, in the DFT code, 2 runs (85 atoms): 26 to 43 s each on one H100.", "r²SCAN+rVV10 points that settle a saddle, and its search for lower states, in the DFT code, 3 runs (85 atoms): 32 to 47 s each on one H100.", "r²SCAN+rVV10 single point of a clean slab, with the search for lower states, in the DFT code (84 atoms): 140 s on 16 vCPUs (AMD EPYC).", "r²SCAN+rVV10 states of a free atom in the DFT code (1 atoms): 36 s on 8 vCPUs (AMD EPYC).", "r²SCAN+rVV10 single points for the adatom's vibrations in the DFT code, 3 runs (85 atoms): 16 to 22 s each on one H100.", "PBEsol relaxation of a bulk metal in the DFT code (1 atoms): 5 s on 8 vCPUs (AMD EPYC).", "PBEsol relaxation of a clean slab, 2 runs (84 atoms): 12 to 55 s each on 16 vCPUs (AMD EPYC).", "PBEsol single point of a clean slab, with the search for lower states, in the DFT code (84 atoms): 99 s on 16 vCPUs (AMD EPYC).", "PBEsol states of a free atom in the DFT code (1 atoms): 6 s on 8 vCPUs (AMD EPYC).", "PBEsol points that settle a minimum, and its search for lower states, in the DFT code (85 atoms): 33 s on one H100.", "PBEsol points that settle a saddle, and its search for lower states, in the DFT code, 3 runs (85 atoms): 22 to 26 s each on one H100.", "RPBE relaxation of a bulk metal in the DFT code (1 atoms): 6 s on 8 vCPUs (AMD EPYC).", "RPBE relaxation of a clean slab, 2 runs (84 atoms): 13 to 66 s each on 16 vCPUs (AMD EPYC).", "RPBE single point of a clean slab, with the search for lower states, in the DFT code (84 atoms): 122 s on 16 vCPUs (AMD EPYC).", "RPBE states of a free atom in the DFT code (1 atoms): 7 s on 8 vCPUs (AMD EPYC).", "RPBE points that settle a minimum, and its search for lower states, in the DFT code (85 atoms): 28 s on one H100.", "RPBE points that settle a saddle, and its search for lower states, in the DFT code, 3 runs (85 atoms): 25 to 41 s each on one H100."]}